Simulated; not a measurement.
{"formula": "La5Al4", "space_group": "C2/m", "property": "electric field gradients and quadrupole couplings", "method": {"name": "r²SCAN", "program": "dft", "known_error": "In our tests on 74 crystals, 83 quadrupole couplings of various elements lay typically 10% from the measured ones, and within 25% four times in five, though small ones can be far off."}, "notes": ["The gradients are for atoms at rest. Vzz is the tensor's principal value of largest size. A coupling is the size of eQVzz/h, for the isotope's tabulated quadrupole moment Q (Stone, IAEA, INDC(NDS)-0833, 2021). A site's number counts its element's sites in the structure's order."], "caution": "Some of these results are doubtful; see the notes after them.", "structure": {"cell": {"a": 10.777, "b": 5.148, "c": 10.175, "beta": 115.42}, "sites": [["La", "2a", 0, 0, 0], ["La", "4i", 0.3064, 0, 0.4217], ["La", "4i", 0.4061, 0, 0.1634], ["Al", "4i", 0.0172, 0, 0.6351], ["Al", "4i", 0.2812, 0, 0.8098]], "relaxed_in": "r²SCAN", "starting_structure": "a calculated one from the Alexandria database"}, "values": {"sites": {"La1": {"Vzz_1e21_V_per_m2": -19.4, "asymmetry": 0.56, "isotope": "139La", "quadrupole_coupling_size_MHz": 96.4, "highest_NQR_line_MHz": 20.0}, "La2": {"Vzz_1e21_V_per_m2": 18.4, "asymmetry": 0.62, "isotope": "139La", "quadrupole_coupling_size_MHz": 91.8, "highest_NQR_line_MHz": 18.9}, "La3": {"Vzz_1e21_V_per_m2": -18.7, "asymmetry": 0.54, "isotope": "139La", "quadrupole_coupling_size_MHz": 93.3, "highest_NQR_line_MHz": 19.4}, "Al1": {"Vzz_1e21_V_per_m2": 0.78, "asymmetry": 0.96, "Vzz_axis": "at 46° to its shortest bond (to Al)", "isotope": "27Al", "quadrupole_coupling_size_MHz": 2.77, "highest_NQR_line_MHz": 0.737}, "Al2": {"Vzz_1e21_V_per_m2": 1.3, "asymmetry": 0.07, "Vzz_axis": "at 83° to its shortest bond (to Al)", "isotope": "27Al", "quadrupole_coupling_size_MHz": 4.61, "highest_NQR_line_MHz": 1.38}}}, "ground_state": {"method": "r²SCAN", "program": "dft", "energy_above_hull_meV_per_atom": 39, "magnetic_order": "none"}, "notes_on_the_results": {"notes": ["By Löwdin's projections, Al1's p orbital along the axis of Vzz holds 0.76 electrons, and the two across it 0.75 each on average; Al2's p orbital along the axis of Vzz holds 0.74 electrons, and the two across it 0.76 each on average. These counts move charge from anions to cations, so they compare only between sites with like neighbours, and to about 0.03 electron. In our tests an imbalance of under 0.2 electron followed the gradient poorly.", "At La1, La2 and La3, a coarser mesh of k-points may change the gradient by up to a quarter, or by 0.04 × 10²¹ V/m² where it is small.", "Where the asymmetry is near 1, Vzz's sign and axis say little."]}, "run_times": {"this_property": ["r²SCAN single point with electric field gradients, 2 runs (9 atoms): 13 s (800 k-points) and 24 s (1,728 k-points) on 16 vCPUs (AMD EPYC).", "r²SCAN single point (9 atoms, 400 k-points): 13 s on 16 vCPUs (AMD EPYC).", "Together these used 13 vCPU-minutes."]}}